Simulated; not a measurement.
{"formula": "GdZrAu2Ga2", "space_group": "P-6m2", "property": "Mössbauer parameters", "of": {"nucleus": "155Gd"}, "method": {"name": "r²SCAN", "program": "dft", "known_error": "In our tests its isomer shifts missed 17 measured ones by 0.02 mm/s on average, of a range of 0.7."}, "notes": ["The parameters are for atoms at rest. Velocities are for the γ ray of 86.5 keV. The coupling is eQVzz, for the ground level's tabulated quadrupole moment Q of +1270 mb (Stone, IAEA, INDC(NDS)-0833, 2021).", "The isomer shift is against a source in SmPd₃, from the density at the nucleus by a straight line that is fitted to the measured shifts of 17 sites. Thirteen of those sites are in closely related silicides, and none is in an oxide. In our tests on three metals, Vzz was 0.4 to 1.6 times the measured one.", "Spin–orbit coupling is left out, which can move the gradients at and beside Gd and Au. In our tests it moved some heavy elements' by next to nothing, and Bi's in Bi₂Se₃ by over half.", "The gradients are those of the magnetic state, whose order, uneven filling of the orbitals or slight distortion can give a site a gradient or an asymmetry that the structure's symmetry forbids.", "The remaining notes are on the crystal's structure and ground state.", "r²SCAN can choose the wrong magnetic order in a metal."], "structure": {"cell": {"a": 4.46, "c": 6.903}, "sites": [["Gd", "1a", 0, 0, 0], ["Zr", "1b", 0, 0, 0.5], ["Au", "2h", "1/3", "2/3", 0.2684], ["Ga", "2i", "2/3", "1/3", 0.2935]], "relaxed_in": "r²SCAN", "starting_structure": "a calculated one, made by putting other elements into a structure from the Materials Project or the Crystallography Open Database and relaxing it with the learned potential PET-OMat"}, "values": {"sites": {"Gd": {"isomer_shift_mm_per_s": 0.5, "quadrupole_coupling_mm_per_s": -4.81, "Vzz_1e21_V_per_m2": -10.9, "asymmetry": 0, "Vzz_axis": "along c (towards a neighbouring Zr)"}}}, "ground_state": {"method": "r²SCAN", "program": "dft", "energy_above_hull_meV_per_atom": 8, "magnetic_order": "ferromagnetic"}, "notes_on_the_results": {"notes": ["No hyperfine field is given, since in our tests at Eu and Gd its contact part was 3 to 8 times the whole measured field."]}, "run_times": {"this_property": ["r²SCAN single point with electric field gradients (6 atoms, 3,888 k-points, spin-polarised): 1.9 min on 16 vCPUs (Intel Xeon).", "r²SCAN single point with electric field gradients (6 atoms, 1,764 k-points, spin-polarised): 3.6 min on 4 vCPUs (Intel Xeon).", "Together these used 46 vCPU-minutes."]}}